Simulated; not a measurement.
{"formula": "Y6PtI10", "space_group": "P-1", "property": "relaxed structure and formation energy", "method": {"name": "r²SCAN+rVV10", "program": "our DFT code", "known_error": "On compounds with a large volume per atom in our tests, it missed measured formation enthalpies by 0.06 eV per atom and volumes by 1.7% on average. Its competing phases and elements may have used any of our builds. Put on one zero, their energies agreed within 0.13 meV per atom in nine of ten, but about one magnetic run in fifty ended in another state."}, "notes": ["A learned potential took the relaxation's first steps, and DFT finished it. No distortion of lower symmetry was looked for, except any that an order of spins or orbitals brings, so the crystal may be unstable against one.", "The values with spin–orbit coupling rest on a further run, with no atom moved. All the others leave it out. In our tests on six compounds, our DFT code and VASP differed by 0.01 eV per atom on average in the coupling's effect on the formation energy.", "The hull is built from a list of measured and predicted phases of these elements, in the same method. Most of those were relaxed by a learned potential and then loosely by DFT, which in a few left the potential's cell as it was.", "In our tests the cohesive energies of 22 transition metals missed by 0.4 eV per atom on average, and a compound carries its elements' errors in proportion.", "A label such as Y1 counts that element's sites, in the structure's order.", "The formation energy is relative to hcp Y (ferromagnetic in r²SCAN+rVV10, unlike the real metal; the moments lower that metal by about 40 meV per Y atom), fcc Pt and solid I₂.", "Our list of phases has no other structure of this formula, so none was compared."], "caution": "Some of these results are doubtful; see the notes after them.", "structure": {"cell": {"a": 7.602, "b": 9.576, "c": 9.594, "alpha": 107.6, "beta": 97.14, "gamma": 105.14}, "sites": [["Y", "2i", 0.0272, 0.7082, 0.9114], ["Y", "2i", 0.1152, 0.039, 0.7539], ["Y", "2i", 0.3566, 0.1293, 0.169], ["Pt", "1a", 0, 0, 0], ["I", "2i", 0.0881, 0.3733, 0.8149], ["I", "2i", 0.2117, 0.732, 0.6416], ["I", "2i", 0.2698, 0.0903, 0.4679], ["I", "2i", 0.3657, 0.4629, 0.2773], ["I", "2i", 0.4512, 0.8119, 0.0941]], "relaxed_in": "r²SCAN+rVV10", "before_relaxation": {"source": "a calculated one from the Materials Project", "space_group": "P-1", "cell": {"a": 7.693, "b": 9.678, "c": 9.701, "alpha": 107.33, "beta": 97.06, "gamma": 104.79}, "sites": [["Y", "2i", 0.0295, 0.7114, 0.9132], ["Y", "2i", 0.1153, 0.0407, 0.7565], ["Y", "2i", 0.351, 0.1268, 0.1677], ["Pt", "1a", 0, 0, 0], ["I", "2i", 0.0862, 0.3729, 0.8173], ["I", "2i", 0.2189, 0.7389, 0.6493], ["I", "2i", 0.2635, 0.0895, 0.466], ["I", "2i", 0.3569, 0.4562, 0.2753], ["I", "2i", 0.4535, 0.8149, 0.0927]]}}, "values": {"formation_energy_eV_per_atom": -1.516, "energy_above_hull_meV_per_atom": 0, "cohesive_energy_eV_per_atom": 4.26, "band_gap_eV": 0.76, "gap_is_direct": false, "least_direct_gap_eV": 0.88, "density_g_per_cm3": 5.29, "volume_Å3_per_atom": 36.87, "magnetic_order": "none", "formation_energy_with_spin_orbit_eV_per_atom": -1.502, "band_gap_with_spin_orbit_eV": 0.73, "least_direct_gap_with_spin_orbit_eV": 0.79, "dimensions_of_bonding": 3, "is_polar": false, "nearest_neighbours_Å": {"Y–Pt": 2.71, "Y–I": 3.02}, "neighbours": {"Y1, Y2 and Y3": "1 Pt at 2.71 to 2.74 Å and 5 I at 3.02 to 3.26 Å", "Pt": "6 Y (2 at 2.71, 2 at 2.73 and 2 at 2.74 Å) [octahedron, angles 87 to 93°]", "I1, I2 and I3": "3 Y at 3.10 to 3.26 Å", "I4": "2 Y at 3.02 and 3.03 Å (77° apart)", "I5": "4 Y at 3.18 to 3.21 Å"}, "shortest_distances_of_other_pairs_Å": {"Y–Y": 3.75}, "lowest_mixture_of_other_formulas": [{"formula": "Y7PtI12", "space_group": "R-3", "share_of_atoms": 0.98, "formation_energy_eV_per_atom": -1.507, "structure_is_by_analogy": true}, {"formula": "YPt", "space_group": "Pnma", "share_of_atoms": 0.02, "formation_energy_eV_per_atom": -1.322, "structure_is_from": "the Materials Project"}], "energy_above_that_mixture_meV_per_atom": -12}, "notes_on_the_results": {"notes": ["Through its 5 I, Y1 shares edges with 2 Y, and corners with 6 Y (Y–I–Y 76 to 172°). Through its 5 I, Y2 shares edges with 2 Y, and corners with 7 Y (Y–I–Y 75 to 172°). Through its 5 I, Y3 shares edges with 3 Y, and corners with 5 Y (Y–I–Y 75 to 171°). That count leaves out Pt.", "No moments survive from a start with parallel spins.", "The band gap is indirect, from the zone-boundary point k = (0.5, 0, −0.5) to the zone-boundary point k = (0, 0, 0.5). The least direct gap lies at a point near k = (0.36, 0, −0.41). Here k is in the reciprocal axes of the conventional cell.", "In our tests on compounds of Rh, Ir, Pd, Pt or Au with oxygen or a halogen, so narrow a gap in r²SCAN+rVV10 was typically 45 to 65% narrower than HSE06's, which may itself be too wide."]}, "run_times": {"relaxation_and_ground_state": ["The learned potential PET-MAD, first guess at the structure, which DFT may not use (17 atoms): 9 s on 4 vCPUs (Intel Xeon).", "Our DFT code, r²SCAN+rVV10 single point, 3 runs (17 atoms): from 15 s (36 k-points) to 28 s (96 k-points) on 16 vCPUs (AMD EPYC), summing to 64 s.", "Our DFT code, r²SCAN+rVV10 relaxation, 2 runs (17 atoms): 25 s (36 k-points, 6 steps) and 29 s (80 k-points, 2 steps) on 16 vCPUs (AMD EPYC).", "Our DFT code, r²SCAN+rVV10 single point with band energies, 3 runs (17 atoms, 36 k-points): from 16 s (bands at 30 k-points) to 40 s (bands at 150 k-points) on 16 vCPUs (AMD EPYC), summing to 82 s.", "Our DFT code, r²SCAN+rVV10+SOC single point with band energies (17 atoms, 36 k-points, bands at 11 k-points): 45 s on 16 vCPUs (AMD EPYC).", "Together these used 66 vCPU-minutes."]}}